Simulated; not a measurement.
{"formula": "ZrSi2", "space_group": "Cmcm", "property": "the elastic constants, and the bulk, shear and Young's moduli", "method": {"name": "small strains, starting from the crystal as relaxed in revPBE+D3", "program": "our DFT code", "run_in": "revPBE+D3", "as_run": ["Our DFT code strained the relaxed crystal, in revPBE+D3."], "in_general": "The cell is strained slightly along each independent direction, its atoms are relaxed, and the elastic constants are read from the stresses, in the ground state's own method and magnetic order. The moduli are Hill's means for a dense polycrystal at 0 K. They say how a perfect crystal gives at first, and nothing of when it yields or breaks. Our DFT code, VASP or ABINIT gives the forces and stresses, and our own scripts fit the constants to them. Outside our DFT code they also relax the atoms, and they correct VASP's stress for its cutoff."}, "notes": ["Our DFT code strained the relaxed crystal, in revPBE+D3."], "structure": {"cell": {"a": 3.645, "b": 14.359, "c": 3.626}, "sites": [["Zr", "4c", 0, 0.1044, 0.25], ["Si", "4c", 0, 0.4452, 0.25], ["Si", "4c", 0, 0.7498, 0.25]], "relaxed_in": "revPBE+D3", "starting_structure": "a measured one from the Crystallography Open Database"}, "values": {"bulk_modulus_in_GPa": 142, "shear_modulus_in_GPa": 112, "Young's_modulus_in_GPa": 266}, "notes_on_the_results": {"notes": ["Elastic constants in GPa (atoms relaxed under strains of about 2%, x along a and y in the plane of a and b): C₁₁ = 266, C₁₂ = 86.2, C₁₃ = 106, C₂₂ = 199, C₂₃ = 70.2, C₃₃ = 314, C₄₄ = 128, C₅₅ = 154, C₆₆ = 130.", "A polycrystal, by Hill's mean: bulk modulus 142 GPa, shear modulus 112 GPa, Young's modulus 266 GPa, Poisson's ratio 0.19."]}, "run_times": {"this_calculation": ["Our DFT code, revPBE+D3 relaxation in a fixed cell for the elastic constants, 6 runs (6 atoms, 19×19×19 k-mesh): from 45 s to 91 s (both of those: 5 steps) on 16 vCPUs, summing to 6.2 min."]}}